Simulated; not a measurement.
{"formula": "Cu3GeO2(PO4)2", "space_group": "P2_1/m", "property": "dielectric response", "method": {"name": "r²SCAN finite displacements for the vibrations and the Born charges, by forces and Berry phases, and HSE06 perturbation theory for the electronic permittivity, at 0 K, in its magnetic order", "program": "dft", "known_error": "In our tests of this method on magnetic insulators in which HSE06 gave a value, most of them with a U, the electronic permittivity was typically 5% from the measured one (12 crystals, whose mean errors reached 10%), and the static one typically 7% (15, many measured at room temperature, whose mean errors reached 21%)."}, "notes": ["Perturbation theory here doesn't take r²SCAN with spin, so the electronic permittivity is HSE06's, on the same structure.", "The indices and the reflectance, at normal incidence, hold well below the gap and above the vibrations, and the polarisability is by Clausius and Mossotti's relation. A single permittivity is a mean over directions, and the single index and the reflectance follow from the mean electronic permittivity. The principal indices are listed lowest first, and the birefringence is their spread.", "Tensors have x along a and y in the plane of a and b, and a Born tensor is that of the atom at its site's listed position, with a row for each direction of the field. An element's sites are numbered in the structure's order.", "The listed frequencies are harmonic, at Γ and transverse, with each degenerate set given once. Stability away from Γ wasn't calculated.", "The remaining notes are on the crystal's structure and ground state.", "r²SCAN can choose the wrong magnetic order, or give one to a crystal that really has none."], "caution": "The crystal's structure or ground state is in some doubt; see the notes after the results.", "structure": {"cell": {"a": 4.665, "b": 8.295, "c": 9.607, "beta": 104.33}, "sites": [["Cu", "2a", 0, 0, 0], ["Cu", "4f", 0.0562, 0.0656, 0.3326], ["Ge", "2e", 0.313, 0.25, 0.8235], ["P", "2e", 0.5032, 0.25, 0.1323], ["P", "2e", 0.5927, 0.25, 0.5464], ["O", "2e", 0.2967, 0.25, 0.43], ["O", "2e", 0.52, 0.25, 0.6966], ["O", "2e", 0.605, 0.25, 0.9859], ["O", "2e", 0.7947, 0.25, 0.2501], ["O", "4f", 0.1129, 0.0749, 0.8271], ["O", "4f", 0.232, 0.5984, 0.4657], ["O", "4f", 0.325, 0.0978, 0.1387]], "relaxed_in": "r²SCAN", "starting_structure": "a calculated one from the Materials Project"}, "values": {"static_permittivity": 7.78, "electronic_permittivity": 3.22, "ionic_permittivity": 4.56, "refractive_index": 1.8, "principal_refractive_indices": [1.743, 1.82, 1.822], "birefringence": 0.079, "reflectance_below_the_gap": 0.081, "electronic_polarisability_Å3_per_formula_unit": 18.3, "static_permittivity_tensor": [[9.23, 0, -1.01], [0, 7.27, 0], [-1.01, 0, 6.84]], "electronic_permittivity_tensor": [[3.09, 0, 0.11], [0, 3.31, 0], [0.11, 0, 3.27]], "born_charges_e": [{"site": "Cu1", "mean": 1.89, "tensor": [[2.04, 0.36, -0.03], [0.66, 1.66, -0.02], [-0.13, -0.1, 1.98]]}, {"site": "Cu2", "mean": 2.23, "tensor": [[1.83, -0.27, 0.23], [-0.06, 2.56, 0.03], [0.18, 0.07, 2.3]]}, {"site": "Ge", "mean": 3.53, "tensor": [[3.51, 0, -0.19], [0, 3.89, 0], [-0.22, 0, 3.2]]}, {"site": "P1", "mean": 3.8, "tensor": [[4.06, 0, 0.58], [0, 3.82, 0], [0.28, 0, 3.51]]}, {"site": "P2", "mean": 4.23, "tensor": [[4.22, 0, -0.49], [0, 3.99, 0], [0.98, 0, 4.47]]}, {"site": "O1", "mean": -1.92, "tensor": [[-1.89, 0, -0.83], [0, -1.62, 0], [-1.23, 0, -2.24]]}, {"site": "O2", "mean": -2.04, "tensor": [[-2.13, 0, 1.46], [0, -1.08, 0], [1.22, 0, -2.9]]}, {"site": "O3", "mean": -1.81, "tensor": [[-1.68, 0, -0.11], [0, -1.35, 0], [0.13, 0, -2.4]]}, {"site": "O4", "mean": -1.88, "tensor": [[-2.2, 0, -1.14], [0, -1.6, 0], [-0.84, 0, -1.82]]}, {"site": "O5", "mean": -1.62, "tensor": [[-1.32, -0.46, 0.16], [-0.61, -2.03, -0.03], [0.13, -0.05, -1.5]]}, {"site": "O6", "mean": -1.83, "tensor": [[-1.64, -0.83, 0.12], [-0.81, -2.36, -0.25], [-0.25, -0.42, -1.49]]}, {"site": "O7", "mean": -1.68, "tensor": [[-1.82, -0.8, -0.14], [-0.84, -2.02, -0.15], [-0.16, -0.22, -1.21]]}], "infrared_active_frequencies_cm-1": [64, 82, 94, 116, 120, 135, 145, 150, 157, 169, 175, 184, 198, 211, 217, 230, 248, 276, 283, 308, 322, 323, 358, 379, 381, 402, 412, 431, 457, 465, 499, 505, 529, 584, 588, 610, 658, 663, 791, 800, 905, 979, 1013, 1040, 1069, 1073, 1086, 1091], "permittivity_that_each_adds": [0.0, 0.01, 0.99, 0.07, 0.12, 0.16, 0.2, 0.07, 0.19, 0.0, 0.05, 0.11, 0.03, 0.08, 0.0, 0.04, 0.19, 0.23, 0.21, 0.04, 0.02, 0.04, 0.05, 0.09, 0.0, 0.14, 0.08, 0.05, 0.03, 0.03, 0.01, 0.15, 0.11, 0.02, 0.02, 0.06, 0.02, 0.05, 0.1, 0.04, 0.14, 0.07, 0.0, 0.2, 0.0, 0.16, 0.02, 0.05], "other_optical_frequencies_cm-1": [77, 80, 102, 114, 131, 139, 154, 162, 163, 179, 185, 202, 204, 224, 246, 258, 280, 293, 312, 357, 357, 380, 387, 396, 414, 447, 458, 505, 509, 521, 583, 591, 616, 646, 659, 789, 796, 897, 975, 1007, 1037, 1056, 1096, 1106, 1134], "highest_polar_longitudinal_frequency_cm-1": 1170}, "ground_state": {"method": "r²SCAN", "program": "dft", "energy_above_hull_meV_per_atom": 17, "magnetic_order": "antiferromagnetic"}, "notes_on_the_results": {"notes": ["Of the 4.56 that the ions add to the mean permittivity, 0.99 comes from the vibration at 94 cm⁻¹ (kinetic energy 73% Cu and 14% O). The polar vibrations' mean frequency, weighted by what each adds and taken over inverse squares, is 160 cm⁻¹.", "The lowest optical vibration's kinetic energy is 93% Cu, and the highest one's 58% O and 41% P.", "The structure's symmetry forbids piezoelectricity.", "For comparison, the crystal was relaxed again and calculated wholly in PBEsol, with a U of 7 eV on Cu. Its volume there is the same. Its gap on the k-mesh is then 2.06 eV. That gives a mean electronic permittivity of 3.96 and a static one of 9.81, with the lowest vibration at 45 cm⁻¹. That relaxation, and any run in PBEsol with phonons or Berry phases, count in this record's times, but not in its values.", "The remaining notes are on the crystal's structure and ground state.", "Without a U, the gap in r²SCAN of a compound with moments on an open d shell can be several times too narrow."]}, "run_times": {"this_property": ["r²SCAN finite-difference Γ-point phonons with their ground state (64 atoms, 24 k-points, spin-polarised): 34 min on 16 vCPUs (AMD EPYC).", "r²SCAN single point with Berry-phase polarisation, 56 runs (64 atoms, 48 k-points, spin-polarised): 8.9 to 21 min each on 16 vCPUs (AMD EPYC), summing to 16 h.", "HSE06 single point (64 atoms, 8 k-points, spin-polarised): 2.1 min on 16 vCPUs (AMD EPYC).", "HSE06 DFPT permittivity and Born charges with their ground state (64 atoms, 8 k-points, spin-polarised): 1.7 h on 32 vCPUs (AMD EPYC).", "PBEsol+U single point, 3 runs (64 atoms, spin-polarised): from 18 s (18 k-points) to 48 s (60 k-points) on 16 vCPUs (AMD EPYC), summing to 86 s.", "PBEsol+U search for the lowest filling of the orbitals (64 atoms, 6 k-points, spin-polarised, light settings): 36 s on 16 vCPUs (AMD EPYC).", "PBEsol+U relaxation (64 atoms, 18 k-points, spin-polarised, 7 steps): 50 s on 16 vCPUs (AMD EPYC).", "PBEsol+U single point with band energies, 3 runs (64 atoms, 60 k-points, spin-polarised): from 1.7 min (bands at 10 k-points) to 3.4 min (bands at 15 k-points) on 16 vCPUs (AMD EPYC), summing to 7.0 min.", "PBEsol+U DFPT Γ-point phonons, permittivity and Born charges with their ground state (64 atoms, 24 k-points, further k-points of its own for the field's response, spin-polarised): 24 min on 16 vCPUs (AMD EPYC).", "Together these used 333 vCPU-hours."]}}